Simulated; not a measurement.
{"formula": "LiTl2AcCl6", "space_group": "P2_1/c", "property": "electric field gradients and quadrupole couplings", "method": {"name": "r²SCAN+rVV10", "program": "dft", "known_error": "In our tests on 74 crystals, 83 quadrupole couplings of various elements lay typically 10% from the measured ones, and within 25% four times in five, though small ones can be far off."}, "notes": ["The gradients are for atoms at rest. Vzz is the tensor's principal value of largest size. A coupling is the size of eQVzz/h, for the isotope's tabulated quadrupole moment Q (Stone, IAEA, INDC(NDS)-0833, 2021). A site's number counts its element's sites in the structure's order.", "Spin–orbit coupling is left out, which can move the gradients at and beside Tl. In our tests it moved some heavy elements' by next to nothing, and Bi's in Bi₂Se₃ by over half.", "We haven't compared a gradient at Tl and Ac with measurement, so the known error doesn't cover it.", "The remaining notes are on the crystal's structure and ground state.", "Without spin–orbit coupling, the gap in r²SCAN+rVV10 of a halide of Tl or Pb is typically about 10% too narrow.", "With spin–orbit coupling a gap in r²SCAN+rVV10 is usually too narrow, so it needn't be nearer the real one than the gap without."], "values": {"sites": {"Li": {"Vzz_1e21_V_per_m2": -0.015, "asymmetry": 0.68, "isotope": "7Li", "quadrupole_coupling_size_MHz": 0.015, "highest_NQR_line_MHz": 0.008}, "Tl": {"Vzz_1e21_V_per_m2": -3.94, "asymmetry": 0.23}, "Ac": {"Vzz_1e21_V_per_m2": -2.37, "asymmetry": 0.55}, "Cl1": {"Vzz_1e21_V_per_m2": 1.49, "asymmetry": 0.37, "Vzz_axis": "towards a neighbouring Li", "isotope": "35Cl", "quadrupole_coupling_size_MHz": 2.95, "highest_NQR_line_MHz": 1.51}, "Cl2": {"Vzz_1e21_V_per_m2": 1.7, "asymmetry": 0.29, "Vzz_axis": "towards a neighbouring Ac", "isotope": "35Cl", "quadrupole_coupling_size_MHz": 3.36, "highest_NQR_line_MHz": 1.71}, "Cl3": {"Vzz_1e21_V_per_m2": -1.97, "asymmetry": 0.36, "Vzz_axis": "at 83° to its shortest bond (to Li)", "isotope": "35Cl", "quadrupole_coupling_size_MHz": 3.9, "highest_NQR_line_MHz": 1.99}}}, "structure": {"cell": {"a": 7.202, "b": 7.614, "c": 12.634, "beta": 124.21}, "sites": [["Li", "2a", 0, 0, 0], ["Tl", "4e", 0.2248, 0.0725, 0.7479], ["Ac", "2d", 0.5, 0, 0.5], ["Cl", "4e", 0.127, 0.2063, 0.4527], ["Cl", "4e", 0.2497, 0.683, 0.4532], ["Cl", "4e", 0.3312, 0.0187, 0.2339]], "relaxed_in": "r²SCAN+rVV10", "starting_structure": "a calculated one from the Alexandria database"}, "ground_state": {"method": "r²SCAN+rVV10", "program": "dft", "energy_above_hull_meV_per_atom": 86, "magnetic_order": "none"}, "notes_on_the_results": {"notes": ["By Löwdin's projections, Cl1's p orbital along the axis of Vzz holds 1.81 electrons, and the two across it 1.82 each on average; Cl2's p orbital along the axis of Vzz holds 1.80 electrons, and the two across it 1.83 each on average; Cl3's p orbital along the axis of Vzz holds 1.84 electrons, and the two across it 1.81 each on average. These counts move charge from anions to cations, so they compare only between sites with like neighbours, and to about 0.03 electron. In our tests an imbalance of under 0.2 electron followed the gradient poorly."]}, "run_times": {"this_property": ["r²SCAN+rVV10 single point with electric field gradients (20 atoms, 72 k-points): 21 s on 16 vCPUs (Intel Xeon).", "r²SCAN+rVV10 single point (20 atoms, 72 k-points): 38 s on 16 vCPUs (Intel Xeon).", "Together these used 16 vCPU-minutes."]}}